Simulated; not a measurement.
{"formula": "InCrF5", "space_group": "Immm", "property": "effective masses", "method": {"name": "r²SCAN+U without spin–orbit coupling or phonons, as the bare bands' conductivity masses, averaged over each edge's carriers at 300 K", "program": "The DFT code and BoltzTraP2 26.3.1"}, "notes": ["A carrier's mass is the harmonic mean over directions.", "The distance to the next band is the least at one k-point, among the states within 0.1 eV of the edge.", "The masses are averaged over magnetic domains.", "Spin–orbit coupling on its heavy atoms can change the masses markedly.", "The moments are held in their order, which a real crystal may have lost at 300 K. Another order, even of nearly the same energy, can halve or double a heavy mass.", "Values are capped at 50 mₑ. A heavier mass is only rough, and the interpolation's noise can make it far too light.", "These masses can depend strongly on the U, and with the same U two codes differed by a quarter in one of our tests. Real carriers in such a crystal may hop as small polarons, which are left out.", "The remaining notes are on the crystal's structure and ground state.", "In our tests on five chlorides and bromides, the gap in r²SCAN with a U was up to 1.5 eV too narrow. We have tested no fluoride, whose gap may be several eV too narrow.", "r²SCAN+U can choose the wrong magnetic order, or give one to a crystal that really has none."], "caution": "Some of these results are doubtful; see the notes after them.", "structure": {"cell": {"a": 4.028, "b": 6.583, "c": 8.017}, "sites": [["In", "2a", 0, 0, 0], ["Cr", "2c", 0.5, 0.5, 0], ["F", "2b", 0, 0.5, 0.5], ["F", "4g", 0, 0.3137, 0], ["F", "4i", 0, 0, 0.2594]], "relaxed_in": "r²SCAN+U (U = 1 eV on Cr)", "starting_structure": "a calculated one from the Alexandria database"}, "values": {"electron_mass_mₑ": 0.85, "electron_masses_by_direction_mₑ": {"along a": 0.7, "along b": 0.75, "along c": 1.3}, "electron_density_of_states_mass_mₑ": 1.1, "effective_density_of_conduction_states_at_300_K_per_cm3": 2.7e+19, "distance_to_the_next_conduction_band_of_its_spin_eV": 0.74, "hole_mass_mₑ": "over 50", "hole_masses_by_direction_mₑ": {"along a": "over 50", "along b": "over 50", "along c": "over 50"}, "hole_density_of_states_mass_mₑ": 36, "effective_density_of_valence_states_at_300_K_per_cm3": 5.3e+21, "distance_to_the_next_valence_band_of_its_spin_eV": 0.51}, "ground_state": {"method": "r²SCAN+U", "program": "dft", "energy_above_hull_meV_per_atom": 133, "magnetic_order": "antiferromagnetic"}, "notes_on_the_results": {"notes": ["Holes: 160 mₑ along a, 180 along b and 6200 along c, with a harmonic mean of 250. Their density-of-states mass, with all bands and valleys, is 35.5 mₑ. At the edge's own wavevector, the next band of its spin lies 0.55 eV lower. Among the states within 0.1 eV of the edge, that vertical distance falls to about 0.51 eV.", "The gap of these bands, 1.87 eV, is well under HSE06's, 3.23, but HSE06 can overstate the gaps of such compounds, so either may be the nearer.", "The magnetic cell is twice as large as the crystal's primitive cell. That folds the bands, so the next band can be the same one, brought from another wavevector."], "on_the_method": {"known_error": "We have no test on magnets or on bands as narrow as its holes', whose masses depend strongly on the functional and the U, and whose real carriers often hop as small polarons."}}, "run_times": {"this_property": ["r²SCAN+U single point with band energies, 6 runs (14 atoms, 180 k-points, spin-polarised): from 14 s (bands at 1 k-point) to 48 s (bands at 320 k-points) on 16 vCPUs (AMD EPYC), summing to 2.9 min.", "BoltzTraP2, band interpolation and Boltzmann transport (14 atoms, 4 bands, 513 irreducible k-points): 7 s on 4 vCPUs (AMD EPYC).", "Together these used 46 vCPU-minutes."]}}